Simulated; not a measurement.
{"formula": "Ta3Sb2S6", "space_group": "P6_3/mcm", "property": "electric field gradients and quadrupole couplings", "method": {"name": "r²SCAN", "program": "dft", "known_error": "In our tests on 74 crystals, 83 quadrupole couplings of various elements lay typically 10% from the measured ones, and within 25% four times in five, though small ones can be far off."}, "notes": ["The gradients are for atoms at rest. Vzz is the tensor's principal value of largest size. A coupling is the size of eQVzz/h, for the isotope's tabulated quadrupole moment Q (Stone, IAEA, INDC(NDS)-0833, 2021). A site's number counts its element's sites in the structure's order.", "Spin–orbit coupling is left out, which can move the gradients at and beside Ta and Sb. In our tests it moved some heavy elements' by next to nothing, and Bi's in Bi₂Se₃ by over half."], "caution": "Some of these results are doubtful; see the notes after them.", "values": {"sites": {"Ta": {"Vzz_1e21_V_per_m2": -11.3, "asymmetry": 0.36, "isotope": "181Ta", "quadrupole_coupling_size_MHz": 867, "highest_NQR_line_MHz": 183}, "Sb": {"Vzz_1e21_V_per_m2": 31.0, "asymmetry": 0.0, "Vzz_axis": "along c (towards a neighbouring S)", "isotope": "121Sb", "quadrupole_coupling_size_MHz": 407, "highest_NQR_line_MHz": 122}, "S1": {"Vzz_1e21_V_per_m2": -2.57, "asymmetry": 0.0, "isotope": "33S", "quadrupole_coupling_size_MHz": 4.31, "highest_NQR_line_MHz": 2.16}, "S2": {"Vzz_1e21_V_per_m2": 4.28, "asymmetry": 0.0, "isotope": "33S", "quadrupole_coupling_size_MHz": 7.19, "highest_NQR_line_MHz": 3.59}}}, "structure": {"cell": {"a": 5.723, "c": 17.119}, "sites": [["Ta", "6g", 0.3264, 0, 0.25], ["Sb", "4d", "1/3", "2/3", 0], ["S", "4e", 0, 0, 0.1568], ["S", "8h", "1/3", "2/3", 0.1602]], "relaxed_in": "r²SCAN", "starting_structure": "a guess, made by putting other elements into another crystal's structure, and relaxing or resizing it with learned potentials"}, "ground_state": {"method": "r²SCAN", "program": "dft", "energy_above_hull_meV_per_atom": 22, "magnetic_order": "none"}, "notes_on_the_results": {"notes": ["By Löwdin's projections, Sb's p orbital along the axis of Vzz holds 0.72 electrons, and the two across it 1.05 each on average. These counts move charge from anions to cations, so they compare only between sites with like neighbours, and to about 0.03 electron. In our tests such counts followed large changes of a gradient, but not always those of about 10%.", "At Ta, S1 and S2, a coarser mesh of k-points may change the gradient by up to a quarter, or by 0.04 × 10²¹ V/m² where it is small."]}, "run_times": {"this_property": ["r²SCAN single point with electric field gradients, 2 runs (22 atoms): 8 s (243 k-points) and 22 s (484 k-points) on 16 vCPUs (Intel Xeon).", "r²SCAN single point (22 atoms, 243 k-points): 15 s on 16 vCPUs (Intel Xeon).", "Together these used 12 vCPU-minutes."]}}